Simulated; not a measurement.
{"formula": "HfS2", "space_group": "R-3m", "property": "point defect", "of": {"defect": "Gd on Hf's site"}, "method": {"name": "r²SCAN+rVV10 supercell at one k-point, searched from several starting structures in PBEsol, corrected for its size, and set against HSE06's band edges, with the 4f electrons of Gd held in the core, as many as Gd³⁺ has, but put in the valence for a final correction to the energy", "program": "VASP 6.6.1, with our DFT code for the band edges and the permittivity, and pydefect 0.10.1 for the correction", "known_error": "This sort of defect wasn't checked systematically, but donors' levels deeper than 0.1 eV were 0.4 eV from measured ones on average, and anion vacancies' 0.6 eV; any level at which the 4f shell of Gd gains or loses an electron is missing, and so is any charge that needs one; formation energies were 0.5 eV off for Schottky and Frenkel pairs, nearly all in halides, and a like calculation of neutral oxygen vacancies was 0.8 eV off. The correction for Gd's 4f electrons hasn't been checked against measurement."}, "notes": ["Charges from +3 to −1 were calculated, in a supercell of 48 atoms whose images lie 9.6 Å apart. There, at one mean-value k-point, away from Γ, VASP relaxed 16 defect structures with PBEsol, and then, with r²SCAN+rVV10, the best at each charge that the defect held. A relaxation stops, often at its first step in the second functional, once it is predicted to gain under 4 meV more in the first or 8 meV in the second, and that gain is counted. One that runs out of steps may have up to 50 meV left. The size correction (after Kumagai and Oba) uses a static permittivity of 5 to 36 by axis.", "The remaining notes are on the crystal's structure and ground state.", "The gap in r²SCAN+rVV10 is typically 20 to 30% too narrow, by our tests."], "caution": "Some of these results are doubtful; see the notes after them.", "values": {"host_band_gap_eV": 1.82, "stable_charges": null, "transition_levels": [{"charges": "+2/+1", "above_valence_band_eV": null, "below_conduction_band_eV": null}, {"charges": "+1/-1", "above_valence_band_eV": null, "below_conduction_band_eV": null}], "formation_energy_with_fermi_level_at_valence_band_top_eV": {"+3": null, "+2": null, "+1": null, "-1": 2.15}, "formation_energy_with_fermi_level_in_mid_gap_eV": 1.24, "growth_for_these_energies": {"favours_the_defect": "most", "chemical_potentials_from_elements_at_0_K_eV": {"Gd": -5.84, "Hf": -5.08}, "in_equilibrium_with": ["solid HfS₃ from the Materials Project", "solid Gd₂HfS₅ from the Materials Project"]}, "unpaired_electrons_outside_4f_shells": {"+2": null, "+1": 0, "-1": 0}}, "structure": {"cell": {"a": 3.632, "c": 35.655}, "sites": [["Hf", "6c", 0, 0, 0.0824], ["S", "6c", 0, 0, 0.2106], ["S", "6c", 0, 0, 0.3755]], "relaxed_in": "r²SCAN+rVV10", "starting_structure": "a calculated one from the Alexandria database"}, "ground_state": {"method": "r²SCAN+rVV10", "program": "our DFT code", "energy_above_hull_meV_per_atom": 0, "magnetic_order": "none"}, "notes_on_the_results": {"notes": ["Aligned by the mean electrostatic potential, HSE06's valence-band top lies 0.31 eV below r²SCAN+rVV10's, and its conduction-band bottom 0.19 eV above r²SCAN+rVV10's, whose gap is 1.32 eV with the supercell's settings. These values leave out spin–orbit coupling, which hardly changes the ground state's gap. Unless it is said below, a deep level stays put while those edges move, so its depth changes by that edge's shift.", "At a charge of −1, it has 6 S at 2.69 Å, where Hf had 6 S at 2.54 Å. At a charge of +2, with one unpaired electron and 56% of the atoms' spin on one S, it has 7 S at 2.62 to 2.86 Å, where Hf had 6 S at 2.54 Å (of which 2 S are now 4.42 to 4.79 Å away), and lies 2.5 Å off the site, and one S atom has moved 2.2 Å towards the defect's site.", "At a charge of +3 it or the atoms near it can rearrange, but the best such structure that was found didn't come out stable: it has 6 S at 2.62 to 2.80 Å, where Hf had 6 S at 2.54 Å (of which 3 S are now 4.23 to 5.00 Å away), and lies 2.7 Å off the site, and one S atom has moved 1.1 Å towards the defect's site.", "The 4f electrons of Gd are held in the core, so any band edge, level or trapping that they would bring is left out. But the competing phases have those electrons in the valence. So VASP repeated the finished supercell that way at a charge of −1, with the atoms held and seven more unpaired electrons, and likewise the ferromagnetic metal. That moved the formation energy by +0.20 eV at −1, which the energies here include. The change at −1 is taken to hold at charges of +3, +2 and +1 too, where Gd's own state is much the same. Each charge's spin and structure were chosen with the 4f electrons still in the core.", "Where this defect's charge is +3, +2 or +1, an atom has left its site, or a carrier lies some way off, so the defect has no clear centre. The size correction's point charge is then put at whichever of several places, among the defect's parts, makes the correction largest. One point charge describes so extended a defect only roughly, so those energies and their levels are less sure.", "The closed shell at a charge of +1 came out unstable beside a stable open one, from whose structure it wasn't started. So a lower form or spin of it may have been missed, and its energy and levels aren't settled.", "These numbers aren't settled, and are only for information. With the Fermi level at the valence-band top, the formation energy came out at 2.33 eV at a charge of +1.", "Its structure at a charge of +1 isn't described here, and may differ by bonds that are broken or made. At a charge of +2 it has moved so far that it is really an interstitial beside a vacancy. Only the nearest neighbours are listed, so longer bonds may be left out.", "At one or more charges, the potentials at the distant atoms, on which the correction for the supercell's size is aligned, disagree among themselves. So that correction is unusually uncertain there, and the values that it's likeliest to spoil aren't given.", "With two or more holes, this defect may have a lower structure than the search found, since the atoms around it can then bond or move in more ways than were tried. So the values that this is likeliest to change aren't given, and the others are for the structures that were found."]}, "run_times": {"this_property": ["Our DFT code, r²SCAN single point, 2 runs (6 atoms): 6 s (100 k-points) and 9 s (338 k-points) on 4 vCPUs (AMD EPYC).", "Our DFT code, r²SCAN single point with band energies, 4 runs (6 atoms): from 6 s (100 k-points, bands at 39 k-points) to 9 s (100 k-points, bands at 61 k-points) on 4 vCPUs (AMD EPYC), summing to 29 s.", "Our DFT code, HSE06 single point with band energies, 2 runs (6 atoms, 128 k-points): 23 s (bands at 1 k-point) and 40 s (bands at 2 k-points) on 16 vCPUs (AMD EPYC).", "Our DFT code, r²SCAN DFPT Γ-point phonons, permittivity and Born charges with their ground state (6 atoms, 128 k-points, further k-points of its own for the field's response): 25 s on 16 vCPUs (AMD EPYC).", "pydefect, finite-size charge corrections, 22 runs: 3 to 4 s each on 4 vCPUs (AMD EPYC), summing to 70 s.", "Its runs, timed or not, include those on the perfect crystal, and any on an element, but not those behind its hull of competing phases."]}}